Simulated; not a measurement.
{"material": "amorphous B₀.₆Al₀.₄O₁.₅ on InP", "family": "amorphous insulators on silicon, germanium and other cubic channels", "design": {"channel": "InP", "host": "B", "guest": "Al", "share": 0.4, "nitrogen": 0}, "what": "one cell of amorphous B₀.₆Al₀.₄O₁.₅", "formula": "Al20B30O75", "method": "Quenched from the melt with the learned potential PET-MAD, which also gave the vibrations, and relaxed with its cell in r²SCAN (our DFT code). The gap with vibrations is from one snapshot, so its difference from the gap at rest is noisy. A gap is at Γ. It passes over one filled level for every 20 anions, and up to as many empty ones that are spread over fewer than ten atoms. The optical permittivity is from r²SCAN in VASP.", "check_against_measurements": {"summary": "This method failed its check, against internal photoemission from one group on 12 channels and photoemission from seven groups on silicon. Between channels, a change in the insulator's conduction edge over the channel's valence edge was 0.68 eV off (root mean square), where 0.5 was allowed and predicting no change gives 0.70. A change of insulator was 0.69 eV off for electrons, against 0.64, and 0.87 for holes, against 0.92. Without silica, both were about twice as far off as predicting no change. Against internal photoemission, the conduction edges of insulators other than silica lay 0.5 eV too low on silicon, on average, and 0.5 eV too high on germanium. Barriers for holes were 0.7 eV too high on average, and Al₂O₃'s and HfO₂'s on silicon 0.9 to 2.3 eV too high. Nine of the alloy channels weren't compared, SiGe among them. The channel's gap, which the barrier for electrons subtracts, is unchecked, as are the density, the permittivity and the bonds.", "properties": {}}, "caveats": ["By our own rule, a cell is partly crystallised if its cations' strongest Bragg peak is over half a perfect crystal's. Glassy ones have 0.15 to 0.4 of it, and some lie between.", "The hybrid's gaps of these glasses can miss those of real films by about 2 eV either way. Silica's is 9.9 eV against a measured 8.9 (Afanas'ev and Stesmans, 2000)."], "quench_ps": 14.1, "partly_crystallised": false, "density_g_cm3": 2.1, "optical_permittivity_zz": 2.191, "gap_ev": {"r2scan": 5.342, "hse06": 6.46, "dielectric_dependent_pbe0": 9.324, "dielectric_dependent_pbe0_with_vibrations": 8.82}, "cations": {"Al": {"anions_around": 4.25, "median_bond_angstrom": 1.78}, "B": {"anions_around": 3.033, "median_bond_angstrom": 1.371}}, "largest_force_left_ev_angstrom": 0.026, "structure_from_learned_potential": {"lattice_angstrom": [[11.791, 0.0, 0.0], [0.0, 11.791, 0.0], [0.0, 0.0, 11.791]], "sites_fractional": [["B", 0.5032, 0.1264, 0.0418], ["O", 0.7149, 0.4144, 0.4844], ["O", 0.4054, 0.5624, 0.4062], ["O", 0.7869, 0.4252, 0.9896], ["O", 0.4514, 0.6097, 0.2138], ["O", 0.7386, 0.805, 0.4722], ["O", 0.6731, 0.6629, 0.305], ["B", 0.7958, 0.6938, 0.2946], ["O", 0.9622, 0.861, 0.8879], ["O", 0.6515, 0.1348, 0.2911], ["O", 0.2763, 0.9357, 0.8467], ["O", 0.4962, 0.1328, 0.5897], ["O", 0.1079, 0.3009, 0.3624], ["O", 0.5022, 0.7918, 0.4231], ["B", 0.9945, 0.7712, 0.9552], ["O", 0.105, 0.0616, 0.7383], ["B", 0.4502, 0.8876, 0.3983], ["Al", 0.4113, 0.3843, 0.6531], ["B", 0.1377, 0.4067, 0.3929], ["B", 0.6089, 0.372, 0.5042], ["O", 0.2038, 0.4425, 0.4737], ["B", 0.0989, 0.9827, 0.6456], ["B", 0.2677, 0.1515, 0.2987], ["Al", 0.6137, 0.6015, 0.1739], ["B", 0.3754, 0.5661, 0.2984], ["B", 0.8175, 0.4951, 0.08], ["Al", 0.2934, 0.5555, 0.5146], ["O", 0.8701, 0.6224, 0.3371], ["O", 0.995, 0.1493, 0.4345], ["Al", 0.7993, 0.2433, 0.753], ["Al", 0.1761, 0.6453, 0.044], ["Al", 0.2794, 0.2127, 0.0516], ["O", 0.7574, 0.6033, 0.084], ["O", 0.9925, 0.9846, 0.606], ["B", 0.7995, 0.3543, 0.43], ["B", 0.8953, 0.9534, 0.9078], ["Al", 0.5859, 0.0492, 0.6761], ["O", 0.1868, 0.9006, 0.2594], ["O", 0.268, 0.9586, 0.0475], ["O", 0.1037, 0.7544, 0.9776], ["B", 0.424, 0.6434, 0.1002], ["O", 0.7783, 0.2296, 0.4254], ["Al", 0.4428, 0.2059, 0.4591], ["O", 0.7786, 0.0018, 0.4755], ["B", 0.7778, 0.8929, 0.2248], ["O", 0.7199, 0.759, 0.9598], ["Al", 0.9328, 0.4978, 0.2981], ["O", 0.2403, 0.1346, 0.181], ["O", 0.6645, 0.1387, 0.7688], ["O", 0.1209, 0.6373, 0.183], ["B", 0.7978, 0.6943, 0.0092], ["Al", 0.3414, 0.9538, 0.7157], ["O", 0.74, 0.3719, 0.7156], ["Al", 0.8668, 0.116, 0.4936], ["Al", 0.6244, 0.7183, 0.4441], ["O", 0.2231, 0.6835, 0.5094], ["O", 0.611, 0.457, 0.1696], ["O", 0.6646, 0.9035, 0.2271], ["O", 0.5853, 0.1125, 0.959], ["B", 0.4023, 0.1936, 0.6597], ["O", 0.4951, 0.0392, 0.1257], ["O", 0.897, 0.3957, 0.3978], ["Al", 0.4109, 0.9123, 0.0847], ["B", 0.2923, 0.8766, 0.2888], ["O", 0.5636, 0.727, 0.7842], ["O", 0.8567, 0.9763, 0.016], ["O", 0.8879, 0.4636, 0.1605], ["O", 0.2371, 0.1168, 0.9317], ["B", 0.7083, 0.2215, 0.3278], ["Al", 0.5296, 0.8287, 0.6661], ["O", 0.9471, 0.2356, 0.7981], ["O", 0.4848, 0.8602, 0.9752], ["O", 0.4946, 0.9903, 0.376], ["O", 0.4941, 0.9579, 0.747], ["O", 0.1963, 0.9249, 0.6184], ["B", 0.6618, 0.3584, 0.179], ["O", 0.3579, 0.515, 0.6404], ["O", 0.8679, 0.0241, 0.8229], ["Al", 0.2106, 0.157, 0.7846], ["O", 0.7116, 0.3255, 0.2773], ["B", 0.0912, 0.1895, 0.3936], ["O", 0.1823, 0.1182, 0.3707], ["O", 0.5878, 0.6884, 0.5972], ["B", 0.7345, 0.3235, 0.9968], ["O", 0.1431, 0.2838, 0.7841], ["O", 0.3249, 0.8808, 0.4056], ["O", 0.3829, 0.8579, 0.2193], ["B", 0.1331, 0.4064, 0.9829], ["O", 0.6429, 0.9247, 0.605], ["B", 0.9161, 0.9931, 0.1142], ["O", 0.3262, 0.6662, 0.0544], ["O", 0.1505, 0.5175, 0.98], ["Al", 0.5739, 0.7545, 0.9392], ["O", 0.5327, 0.6523, 0.0495], ["O", 0.0341, 0.3625, 0.9313], ["B", 0.0409, 0.2968, 0.8381], ["O", 0.0272, 0.0231, 0.1123], ["O", 0.5495, 0.3058, 0.4361], ["O", 0.8488, 0.161, 0.6349], ["O", 0.676, 0.2861, 0.0875], ["O", 0.6408, 0.5445, 0.7393], ["O", 0.3222, 0.1069, 0.6978], ["O", 0.8257, 0.7864, 0.2341], ["O", 0.7335, 0.2484, 0.9044], ["B", 0.726, 0.9103, 0.5148], ["Al", 0.5778, 0.0167, 0.2555], ["O", 0.0859, 0.4915, 0.3149], ["B", 0.5984, 0.645, 0.7053], ["Al", 0.2655, 0.8158, 0.5356], ["O", 0.3843, 0.8354, 0.6262], ["Al", 0.9523, 0.0854, 0.72], ["O", 0.4316, 0.2702, 0.7476], ["O", 0.9117, 0.6964, 0.9981], ["O", 0.5673, 0.4059, 0.6122], ["B", 0.6516, 0.1622, 0.8826], ["O", 0.8549, 0.9806, 0.2125], ["O", 0.4256, 0.2076, 0.038], ["B", 0.6562, 0.44, 0.6905], ["B", 0.259, 0.9986, 0.9364], ["Al", 0.1616, 0.0003, 0.1564], ["O", 0.3567, 0.2685, 0.566], ["O", 0.3705, 0.1848, 0.3318], ["B", 0.1625, 0.5591, 0.2503], ["O", 0.205, 0.3332, 0.0373], ["O", 0.274, 0.5271, 0.2572]]}, "structure_after_r2scan": {"lattice_angstrom": [[11.552, -0.097, 0.027], [-0.097, 12.005, -0.185], [0.027, -0.185, 11.772]], "sites_fractional": [["B", 0.5059, 0.123, 0.0471], ["O", 0.7166, 0.4134, 0.4923], ["O", 0.4164, 0.5689, 0.4074], ["O", 0.7861, 0.4278, 0.9907], ["O", 0.4561, 0.6171, 0.214], ["O", 0.7413, 0.8105, 0.4677], ["O", 0.6769, 0.6674, 0.304], ["B", 0.8015, 0.7001, 0.2963], ["O", 0.9676, 0.8521, 0.8853], ["O", 0.6539, 0.138, 0.2862], ["O", 0.2727, 0.9376, 0.8435], ["O", 0.4973, 0.1327, 0.5903], ["O", 0.1057, 0.3031, 0.3576], ["O", 0.5031, 0.7988, 0.4194], ["B", 0.0004, 0.7645, 0.9502], ["O", 0.0992, 0.059, 0.7381], ["B", 0.4484, 0.8908, 0.3973], ["Al", 0.4035, 0.3798, 0.6539], ["B", 0.1386, 0.408, 0.3886], ["B", 0.6091, 0.368, 0.5105], ["O", 0.2096, 0.4419, 0.4688], ["B", 0.0931, 0.9791, 0.6446], ["B", 0.2681, 0.154, 0.2978], ["Al", 0.6173, 0.6043, 0.1726], ["B", 0.3825, 0.5735, 0.3004], ["B", 0.8183, 0.4982, 0.0815], ["Al", 0.2987, 0.5555, 0.5141], ["O", 0.8765, 0.631, 0.3388], ["O", 0.998, 0.1607, 0.4512], ["Al", 0.7944, 0.2473, 0.7535], ["Al", 0.1738, 0.6388, 0.0445], ["Al", 0.2796, 0.2113, 0.0538], ["O", 0.7602, 0.605, 0.0842], ["O", 0.9854, 0.9796, 0.6037], ["B", 0.802, 0.3581, 0.4325], ["B", 0.8949, 0.9399, 0.9047], ["Al", 0.5861, 0.0502, 0.6743], ["O", 0.1817, 0.9095, 0.2582], ["O", 0.2685, 0.961, 0.0449], ["O", 0.1113, 0.7471, 0.9735], ["B", 0.4258, 0.6433, 0.0995], ["O", 0.7821, 0.235, 0.4223], ["Al", 0.4443, 0.1991, 0.4592], ["O", 0.7744, 0.0069, 0.4668], ["B", 0.781, 0.8932, 0.2264], ["O", 0.7233, 0.751, 0.9553], ["Al", 0.9324, 0.5044, 0.3008], ["O", 0.2364, 0.1366, 0.181], ["O", 0.6613, 0.1403, 0.7718], ["O", 0.1199, 0.6353, 0.1854], ["B", 0.8009, 0.6896, 0.0058], ["Al", 0.338, 0.9533, 0.7119], ["O", 0.7397, 0.3764, 0.7227], ["Al", 0.8621, 0.1217, 0.4925], ["Al", 0.6234, 0.7227, 0.4411], ["O", 0.2253, 0.6792, 0.5086], ["O", 0.6124, 0.4625, 0.177], ["O", 0.6655, 0.9036, 0.2293], ["O", 0.5895, 0.1098, 0.9638], ["B", 0.3981, 0.1917, 0.6592], ["O", 0.4964, 0.0365, 0.127], ["O", 0.8985, 0.4048, 0.3993], ["Al", 0.4107, 0.9114, 0.083], ["B", 0.2874, 0.8797, 0.2865], ["O", 0.5635, 0.7293, 0.7799], ["O", 0.8526, 0.9603, 0.0136], ["O", 0.8864, 0.4679, 0.1634], ["O", 0.2364, 0.1157, 0.9325], ["B", 0.7081, 0.2263, 0.326], ["Al", 0.531, 0.8317, 0.666], ["O", 0.9418, 0.2284, 0.8006], ["O", 0.4858, 0.8543, 0.9753], ["O", 0.4922, 0.9934, 0.3768], ["O", 0.4932, 0.9603, 0.7457], ["O", 0.1918, 0.9209, 0.6171], ["B", 0.6597, 0.3641, 0.1836], ["O", 0.3593, 0.5107, 0.6387], ["O", 0.865, 0.0082, 0.8217], ["Al", 0.2084, 0.1532, 0.7862], ["O", 0.7082, 0.3297, 0.2809], ["B", 0.092, 0.1968, 0.3981], ["O", 0.1823, 0.1258, 0.3731], ["O", 0.5888, 0.6929, 0.5919], ["B", 0.7322, 0.3278, 0.9992], ["O", 0.1423, 0.2782, 0.7888], ["O", 0.3204, 0.8799, 0.4039], ["O", 0.3785, 0.8587, 0.2155], ["B", 0.1322, 0.3991, 0.9898], ["O", 0.6455, 0.9279, 0.6035], ["B", 0.9153, 0.9885, 0.1086], ["O", 0.326, 0.661, 0.0543], ["O", 0.1464, 0.509, 0.9854], ["Al", 0.5749, 0.7506, 0.9366], ["O", 0.5355, 0.6504, 0.0463], ["O", 0.0307, 0.3497, 0.9411], ["B", 0.0381, 0.2881, 0.8437], ["O", 0.0273, 0.0234, 0.1003], ["O", 0.5517, 0.2999, 0.4402], ["O", 0.8388, 0.1566, 0.6371], ["O", 0.6724, 0.2929, 0.0899], ["O", 0.6465, 0.5522, 0.7291], ["O", 0.3191, 0.1032, 0.6949], ["O", 0.8316, 0.7904, 0.2358], ["O", 0.731, 0.2522, 0.9067], ["B", 0.7271, 0.9148, 0.5096], ["Al", 0.5803, 0.0173, 0.257], ["O", 0.0879, 0.4915, 0.3143], ["B", 0.6004, 0.6493, 0.6982], ["Al", 0.2625, 0.8125, 0.533], ["O", 0.3836, 0.8353, 0.6231], ["Al", 0.9426, 0.079, 0.7203], ["O", 0.422, 0.2704, 0.749], ["O", 0.9169, 0.6901, 0.9928], ["O", 0.5651, 0.4009, 0.6183], ["B", 0.6517, 0.1624, 0.8866], ["O", 0.8587, 0.9807, 0.2107], ["O", 0.4285, 0.2032, 0.045], ["B", 0.6575, 0.4435, 0.6919], ["B", 0.2576, 0.9998, 0.935], ["Al", 0.16, 0.0028, 0.1534], ["O", 0.3529, 0.2615, 0.565], ["O", 0.3752, 0.1835, 0.3282], ["B", 0.1641, 0.5613, 0.2521], ["O", 0.2089, 0.3314, 0.0414], ["O", 0.278, 0.5353, 0.2612]]}, "run_times": ["r²SCAN and HSE06 on the channel's crystal in our DFT code (8 atoms): 28 s on 16 vCPUs (AMD EPYC).", "melt, quench and vibrations of the glass with PET-MAD, 6 runs (125 atoms): 2,730 to 4,845 s each on 4 vCPUs (AMD EPYC).", "r²SCAN relaxation of the glass in our DFT code, 6 runs (125 atoms): 120 to 436 s each on 16 vCPUs (AMD EPYC, Intel Xeon).", "levels of the glass in our DFT code, once with HSE06 and twice with dielectric-dependent PBE0, 6 runs (125 atoms): 251 to 324 s each on 16 vCPUs (AMD EPYC, Intel Xeon).", "melt and quench of the insulator on the channel with PET-MAD, 10 runs (275 atoms): 1,328 to 2,486 s each on 16 vCPUs (AMD EPYC).", "r²SCAN relaxation of the stack in our DFT code, 10 runs (275 atoms): 223 to 358 s each on 16 vCPUs (AMD EPYC, Intel Xeon)."]}